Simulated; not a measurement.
{"formula": "Ca3ZnO4", "space_group": "P4/mmm", "property": "shifts of the vibrations at Γ with pressure", "method": {"name": "harmonic modes at Γ, from force constants by perturbation theory in r²SCAN, in cells with 2% less and more volume, with the shape and atoms relaxed", "program": "The DFT code, with our own scripts for the modes and their slopes", "known_error": "In our tests on 14 insulators without moments, half of 62 measured slopes, all under 10 cm⁻¹ per GPa, were met within 0.4, and nine in ten within 1.1."}, "notes": ["A Grüneisen parameter is −d ln ν/d ln V, and a slope is that times the frequency over the bulk modulus, both at zero pressure and 0 K.", "A line whose frequency is imaginary or zero is given no shift.", "In our tests, two codes' Grüneisen parameters differed by up to 0.15 for lines above 170 cm⁻¹, and mostly by up to 0.4 for those from 90 to 150, and none under 90 was compared. For a line near 90 cm⁻¹ that pressure softens fast, they were −5.9 and −4.4.", "Polar modes are taken at their transverse frequencies.", "A negative frequency is an imaginary one.", "The remaining notes are on the crystal's structure and ground state.", "The gap in r²SCAN is typically 20 to 30% too narrow, by our tests."], "caution": "Some of these results are doubtful; see the notes after them.", "structure": {"cell": {"a": 3.335, "c": 9.232}, "sites": [["Ca", "1a", 0, 0, 0], ["Ca", "2h", 0.5, 0.5, 0.263], ["Zn", "1b", 0, 0, 0.5], ["O", "1c", 0.5, 0.5, 0], ["O", "1d", 0.5, 0.5, 0.5], ["O", "2g", 0, 0, 0.2666]], "relaxed_in": "r²SCAN", "starting_structure": "a calculated one from the Alexandria database"}, "values": {"highest_mode_slope_cm-1_per_GPa": null, "highest_mode_gruneisen_parameter": null, "least_gruneisen_parameter_of_modes_from_50_cm-1": null, "modes": [{"frequency_cm-1": -170, "symmetry": "Eu", "allowed_in": "infrared", "gruneisen_parameter": null, "slope_cm-1_per_GPa": null, "kinetic_energy_and_motion": "O 65%, Zn 35%; stretches Zn–O"}, {"frequency_cm-1": 139, "symmetry": "Eu", "allowed_in": "infrared", "gruneisen_parameter": null, "slope_cm-1_per_GPa": null, "kinetic_energy_and_motion": "Ca 39%, O 32%, Zn 29%"}, {"frequency_cm-1": 140, "symmetry": "Eg", "allowed_in": "Raman", "gruneisen_parameter": null, "slope_cm-1_per_GPa": null, "kinetic_energy_and_motion": "Ca 82%, O 18%"}, {"frequency_cm-1": 188, "symmetry": "Eu", "allowed_in": "infrared", "gruneisen_parameter": null, "slope_cm-1_per_GPa": null, "kinetic_energy_and_motion": "Ca 70%, O 20%"}, {"frequency_cm-1": 190, "symmetry": "A2u", "allowed_in": "infrared", "gruneisen_parameter": null, "slope_cm-1_per_GPa": null, "kinetic_energy_and_motion": "Zn 66%, O 26%; stretches Zn–O"}, {"frequency_cm-1": 229, "symmetry": "A2u", "allowed_in": "infrared", "gruneisen_parameter": null, "slope_cm-1_per_GPa": null, "kinetic_energy_and_motion": "Ca 68%, O 31%; stretches Ca–O"}, {"frequency_cm-1": 252, "symmetry": "A1g", "allowed_in": "Raman", "gruneisen_parameter": null, "slope_cm-1_per_GPa": null, "kinetic_energy_and_motion": "Ca 65%, O 35%"}, {"frequency_cm-1": 307, "symmetry": "A2u", "allowed_in": "infrared", "gruneisen_parameter": null, "slope_cm-1_per_GPa": null, "kinetic_energy_and_motion": "Ca 56%, O 38%"}, {"frequency_cm-1": 325, "symmetry": "Eu", "allowed_in": "infrared", "gruneisen_parameter": null, "slope_cm-1_per_GPa": null, "kinetic_energy_and_motion": "O 74%, Ca 26%; stretches Ca–O"}, {"frequency_cm-1": 363, "symmetry": "Eg", "allowed_in": "Raman", "gruneisen_parameter": null, "slope_cm-1_per_GPa": null, "kinetic_energy_and_motion": "O 82%, Ca 18%; stretches Ca–O"}, {"frequency_cm-1": 368, "symmetry": "Eu", "allowed_in": "infrared", "gruneisen_parameter": null, "slope_cm-1_per_GPa": null, "kinetic_energy_and_motion": "O 83%, Ca 17%; stretches Ca–O"}, {"frequency_cm-1": 417, "symmetry": "A2u", "allowed_in": "infrared", "gruneisen_parameter": null, "slope_cm-1_per_GPa": null, "kinetic_energy_and_motion": "O 89%"}, {"frequency_cm-1": 481, "symmetry": "A1g", "allowed_in": "Raman", "gruneisen_parameter": null, "slope_cm-1_per_GPa": null, "kinetic_energy_and_motion": "O 65%, Ca 35%"}, {"frequency_cm-1": 617, "symmetry": "A2u", "allowed_in": "infrared", "gruneisen_parameter": null, "slope_cm-1_per_GPa": null, "kinetic_energy_and_motion": "O 89%; stretches Ca–O"}], "bulk_modulus_GPa": 123, "percent_change_of_axes_for_1_percent_of_volume": {"a": 0.35, "c": 0.3}}, "ground_state": {"method": "r²SCAN", "program": "dft", "energy_above_hull_meV_per_atom": 84, "magnetic_order": "none"}, "notes_on_the_results": {"notes": ["An imaginary frequency means that in r²SCAN the crystal would distort along that vibration. Moving the atoms along the vibration at 170i cm⁻¹ would lower the space group to Amm2 or Pmm2, or further, depending on how its components are combined.", "No shift counts as a value, since the structure is unstable as calculated.", "Its harmonic spectrum, by frozen waves, has a mode of 170i cm⁻¹ at Γ, so the crystal may distort at 0 K, and all of this is for the undistorted structure."]}, "run_times": {"this_property": ["r²SCAN relaxation in a fixed cell, 5 runs (8 atoms, 384 k-points): from 9 s (1 step) to 16 s (4 steps) on 4 vCPUs (AMD EPYC), summing to 67 s.", "r²SCAN DFPT Γ-point phonons with their ground state, 3 runs (8 atoms, 100 k-points): 20 to 22 s each on 4 vCPUs (AMD EPYC), summing to 64 s.", "Together these used 8.7 vCPU-minutes."]}}